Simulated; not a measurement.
{"formula": "Co2Pd", "space_group": "Fd-3m", "property": "magnetic moments under pressure", "method": {"name": "r²SCAN, from cells of slightly less and more volume with the shape and atoms relaxed, at 0 K", "program": "dft", "known_error": "In our tests of r²SCAN on three strongly magnetic metals, the net moment's fall with pressure was within 12% of the measured one in two of them, but three times too small in YFe₂, and in 29 crystals whose d ln m/d ln V was 1 or more, another meta-GGA found no magnetic order in half, and typically differed by a factor of two in the rest."}, "notes": ["The remaining notes are on the crystal's structure and ground state.", "r²SCAN puts the magnetic metals Cr, Fe and Co too low in energy beside many of their compounds, so one that has been made can seem unstable, most of all where that element is among its competing phases.", "r²SCAN can give a metal moments that are too large, or that the real one lacks, and can choose the wrong order."], "caution": "Some of these results are doubtful; see the notes after them.", "structure": {"origin_choice": 2, "cell": {"a": 6.68}, "sites": [["Co", "16c", 0, 0, 0], ["Pd", "8b", 0.375, 0.375, 0.375]], "relaxed_in": "r²SCAN", "starting_structure": "a calculated one from the Open Quantum Materials Database"}, "values": {"log_moment_slope_with_log_volume": 0.42, "hydrostatic_bulk_modulus_GPa": 195}, "ground_state": {"method": "r²SCAN", "program": "dft", "energy_above_hull_meV_per_atom": 32, "magnetic_order": "ferromagnetic"}, "notes_on_the_results": {"notes": ["With 2% less and more volume (steps of 0.02 in ln V), and the shape and atoms relaxed, in the same magnetic order, the pressure changes by +4.10 and −3.69 GPa, which is a bulk modulus of 195 GPa.", "The integral of the spin density's size, which is 1.61 μB per atom, changes by −0.83% when squeezed and by +0.86% when stretched, so d ln m/d ln V is 0.42. The net moment changes by −0.026 and +0.028 μB per formula unit.", "Its elastic constants didn't settle whether the structure is mechanically stable, and these results are for it with its symmetry kept."]}, "run_times": {"this_property": ["r²SCAN relaxation in a fixed cell, 3 runs (6 atoms, 11×11×11 k-mesh, spin-polarised, 1 step): 3 to 15 s each on 16 vCPUs, summing to 28 s."]}}